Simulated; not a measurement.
{"formula": "TlSn2(PO4)3", "space_group": "R-3c", "property": "infrared spectrum", "method": {"name": "r²SCAN, from the harmonic vibrations at Γ and the Born charges", "program": "dft", "known_error": "In our tests of r²SCAN on 200 measured infrared and Raman lines of 41 crystals, half of the frequencies were within 1.6% and nine in ten within 7%, soft ones worst, but no intensity was compared with a measurement."}, "notes": ["By symmetry, the optical modes are 8A1g + 17Eg, seen in Raman spectra alone; 9A2u + 18Eu, seen in infrared spectra alone; and 9A1u + 9A2g, seen in neither.", "Only a few kinds of bond are examined in naming a mode's motion, so it may also stretch others.", "The lines are at their harmonic, transverse frequencies, and a negative one is imaginary. Stability away from Γ wasn't calculated. Intensities are areas, averaged over directions and for a mole of the formula as it's written. A relative one has the largest as 100, and is null where symmetry forbids the line. Brackets give the direction of the field that is absorbed. Only the main shares of the kinetic energy are given.", "The values leave out spin–orbit coupling.", "The remaining notes are on the crystal's structure and ground state.", "The gap in r²SCAN is typically 20 to 30% too narrow, by our tests."], "caution": "Some of these results are doubtful; see the notes after them.", "structure": {"cell": {"a": 8.493, "c": 24.133}, "sites": [["Tl", "6b", 0, 0, 0], ["Sn", "12c", 0, 0, 0.1532], ["P", "18e", 0.2863, 0, 0.25], ["O", "36f", 0.0257, 0.1972, 0.8999], ["O", "36f", 0.0664, 0.2215, 0.2005]], "relaxed_in": "r²SCAN", "starting_structure": "a calculated one from the Materials Cloud three-dimensional crystals database, as copied in the data set Massive Atomic Diversity"}, "values": {"infrared_active_lines": 27, "strongest_line_cm-1": null, "as_calculated_for_the_unstable_structure": {"strongest_line_cm-1": 1068, "its_intensity_km_per_mol": 5690, "total_intensity_km_per_mol": 14922, "highest_polar_longitudinal_frequency_cm-1": 1218, "lines": [{"frequency_cm-1": -74, "symmetry": "A2g", "relative_intensity": null, "raman_active": false, "kinetic_energy": "O 95%", "motion": "turns PO₄ groups"}, {"frequency_cm-1": 34, "symmetry": "Eu (⊥ c)", "relative_intensity": 0, "raman_active": false, "kinetic_energy": "Tl 96%"}, {"frequency_cm-1": 42, "symmetry": "Eu (⊥ c)", "relative_intensity": 0, "raman_active": false, "kinetic_energy": "Tl 74%"}, {"frequency_cm-1": 64, "symmetry": "A1u", "relative_intensity": null, "raman_active": false, "kinetic_energy": "Tl 98%"}, {"frequency_cm-1": 68, "symmetry": "Eg", "relative_intensity": null, "raman_active": true, "kinetic_energy": "O 90%", "motion": "turns PO₄ groups"}, {"frequency_cm-1": 76, "symmetry": "A2u (∥ c)", "relative_intensity": 1, "raman_active": false, "kinetic_energy": "Tl 72%"}, {"frequency_cm-1": 85, "symmetry": "A2u (∥ c)", "relative_intensity": 0, "raman_active": false, "kinetic_energy": "O 99%", "motion": "turns PO₄ groups"}, {"frequency_cm-1": 110, "symmetry": "Eg", "relative_intensity": null, "raman_active": true, "kinetic_energy": "O 81%"}, {"frequency_cm-1": 116, "symmetry": "Eu (⊥ c)", "relative_intensity": 0, "raman_active": false, "kinetic_energy": "O 81%", "motion": "turns PO₄ groups"}, {"frequency_cm-1": 122, "symmetry": "A1g", "relative_intensity": null, "raman_active": true, "kinetic_energy": "Sn 59%, O 37%"}, {"frequency_cm-1": 129, "symmetry": "Eg", "relative_intensity": null, "raman_active": true, "kinetic_energy": "Sn 57%, O 31%"}, {"frequency_cm-1": 157, "symmetry": "A2u (∥ c)", "relative_intensity": 2, "raman_active": false, "kinetic_energy": "O 70%, P 23%", "motion": "shifts PO₄ groups"}, {"frequency_cm-1": 164, "symmetry": "Eu (⊥ c)", "relative_intensity": 0, "raman_active": false, "kinetic_energy": "O 73%, Sn 16%", "motion": "turns PO₄ groups"}, {"frequency_cm-1": 165, "symmetry": "Eg", "relative_intensity": null, "raman_active": true, "kinetic_energy": "O 75%"}, {"frequency_cm-1": 165, "symmetry": "A1u", "relative_intensity": null, "raman_active": false, "kinetic_energy": "O 90%", "motion": "turns PO₄ groups"}, {"frequency_cm-1": 171, "symmetry": "Eg", "relative_intensity": null, "raman_active": true, "kinetic_energy": "O 57%, Sn 22%, P 21%", "motion": "shifts PO₄ groups"}, {"frequency_cm-1": 172, "symmetry": "A1g", "relative_intensity": null, "raman_active": true, "kinetic_energy": "O 77%, P 18%"}, {"frequency_cm-1": 179, "symmetry": "A2g", "relative_intensity": null, "raman_active": false, "kinetic_energy": "O 52%, Sn 28%, P 20%"}, {"frequency_cm-1": 186, "symmetry": "Eu (⊥ c)", "relative_intensity": 3, "raman_active": false, "kinetic_energy": "O 54%, Sn 36%"}, {"frequency_cm-1": 188, "symmetry": "Eu (⊥ c)", "relative_intensity": 7, "raman_active": false, "kinetic_energy": "O 86%", "motion": "turns PO₄ groups"}, {"frequency_cm-1": 192, "symmetry": "A2g", "relative_intensity": null, "raman_active": false, "kinetic_energy": "O 67%, Sn 24%"}, {"frequency_cm-1": 214, "symmetry": "A2u (∥ c)", "relative_intensity": 5, "raman_active": false, "kinetic_energy": "O 78%, Sn 20%", "motion": "turns PO₄ groups"}, {"frequency_cm-1": 224, "symmetry": "Eu (⊥ c)", "relative_intensity": 6, "raman_active": false, "kinetic_energy": "O 51%, Sn 41%"}, {"frequency_cm-1": 230, "symmetry": "A2g", "relative_intensity": null, "raman_active": false, "kinetic_energy": "O 52%, Sn 36%"}, {"frequency_cm-1": 240, "symmetry": "A1u", "relative_intensity": null, "raman_active": false, "kinetic_energy": "Sn 76%, O 22%"}, {"frequency_cm-1": 242, "symmetry": "Eg", "relative_intensity": null, "raman_active": true, "kinetic_energy": "Sn 55%, O 42%"}, {"frequency_cm-1": 275, "symmetry": "A1u", "relative_intensity": null, "raman_active": false, "kinetic_energy": "O 80%"}, {"frequency_cm-1": 292, "symmetry": "Eu (⊥ c)", "relative_intensity": 0, "raman_active": false, "kinetic_energy": "O 85%"}, {"frequency_cm-1": 293, "symmetry": "A1g", "relative_intensity": null, "raman_active": true, "kinetic_energy": "O 78%, Sn 22%"}, {"frequency_cm-1": 295, "symmetry": "Eg", "relative_intensity": null, "raman_active": true, "kinetic_energy": "O 87%"}, {"frequency_cm-1": 335, "symmetry": "Eu (⊥ c)", "relative_intensity": 7, "raman_active": false, "kinetic_energy": "O 78%, Sn 16%"}, {"frequency_cm-1": 362, "symmetry": "Eg", "relative_intensity": null, "raman_active": true, "kinetic_energy": "O 74%, Sn 15%"}, {"frequency_cm-1": 362, "symmetry": "A2g", "relative_intensity": null, "raman_active": false, "kinetic_energy": "O 82%, P 18%", "motion": "shifts PO₄ groups"}, {"frequency_cm-1": 366, "symmetry": "A2u (∥ c)", "relative_intensity": 14, "raman_active": false, "kinetic_energy": "O 73%, Sn 23%"}, {"frequency_cm-1": 378, "symmetry": "Eu (⊥ c)", "relative_intensity": 3, "raman_active": false, "kinetic_energy": "O 96%", "motion": "bends PO₄ groups"}, {"frequency_cm-1": 391, "symmetry": "Eg", "relative_intensity": null, "raman_active": true, "kinetic_energy": "O 96%", "motion": "bends PO₄ groups"}, {"frequency_cm-1": 403, "symmetry": "A1u", "relative_intensity": null, "raman_active": false, "kinetic_energy": "O 92%", "motion": "bends PO₄ groups"}, {"frequency_cm-1": 421, "symmetry": "A1g", "relative_intensity": null, "raman_active": true, "kinetic_energy": "O 98%", "motion": "bends PO₄ groups"}, {"frequency_cm-1": 432, "symmetry": "Eu (⊥ c)", "relative_intensity": 5, "raman_active": false, "kinetic_energy": "O 94%", "motion": "bends PO₄ groups"}, {"frequency_cm-1": 444, "symmetry": "Eg", "relative_intensity": null, "raman_active": true, "kinetic_energy": "O 95%", "motion": "bends PO₄ groups"}, {"frequency_cm-1": 450, "symmetry": "A1g", "relative_intensity": null, "raman_active": true, "kinetic_energy": "O 91%", "motion": "bends PO₄ groups"}, {"frequency_cm-1": 451, "symmetry": "A1u", "relative_intensity": null, "raman_active": false, "kinetic_energy": "O 91%", "motion": "bends PO₄ groups"}, {"frequency_cm-1": 526, "symmetry": "Eg", "relative_intensity": null, "raman_active": true, "kinetic_energy": "O 60%, P 39%", "motion": "bends PO₄ groups"}, {"frequency_cm-1": 529, "symmetry": "Eu (⊥ c)", "relative_intensity": 0, "raman_active": false, "kinetic_energy": "O 62%, P 38%", "motion": "bends PO₄ groups"}, {"frequency_cm-1": 538, "symmetry": "Eu (⊥ c)", "relative_intensity": 2, "raman_active": false, "kinetic_energy": "O 50%, P 44%", "motion": "bends PO₄ groups"}, {"frequency_cm-1": 545, "symmetry": "A2u (∥ c)", "relative_intensity": 0, "raman_active": false, "kinetic_energy": "O 49%, P 45%", "motion": "bends PO₄ groups"}, {"frequency_cm-1": 548, "symmetry": "A1u", "relative_intensity": null, "raman_active": false, "kinetic_energy": "O 59%, P 41%", "motion": "bends PO₄ groups"}, {"frequency_cm-1": 553, "symmetry": "A2g", "relative_intensity": null, "raman_active": false, "kinetic_energy": "O 58%, P 42%", "motion": "bends PO₄ groups"}, {"frequency_cm-1": 560, "symmetry": "Eg", "relative_intensity": null, "raman_active": true, "kinetic_energy": "O 58%, P 36%", "motion": "bends PO₄ groups"}, {"frequency_cm-1": 562, "symmetry": "A1g", "relative_intensity": null, "raman_active": true, "kinetic_energy": "O 55%, P 37%", "motion": "bends PO₄ groups"}, {"frequency_cm-1": 609, "symmetry": "A2u (∥ c)", "relative_intensity": 4, "raman_active": false, "kinetic_energy": "O 60%, P 39%", "motion": "bends PO₄ groups"}, {"frequency_cm-1": 629, "symmetry": "Eg", "relative_intensity": null, "raman_active": true, "kinetic_energy": "O 62%, P 35%", "motion": "bends PO₄ groups"}, {"frequency_cm-1": 635, "symmetry": "Eu (⊥ c)", "relative_intensity": 7, "raman_active": false, "kinetic_energy": "O 62%, P 34%", "motion": "bends PO₄ groups"}, {"frequency_cm-1": 653, "symmetry": "A2g", "relative_intensity": null, "raman_active": false, "kinetic_energy": "O 63%, P 31%", "motion": "bends PO₄ groups"}, {"frequency_cm-1": 1009, "symmetry": "Eg", "relative_intensity": null, "raman_active": true, "kinetic_energy": "O 64%, P 36%", "motion": "stretches P–O antisymmetrically"}, {"frequency_cm-1": 1013, "symmetry": "Eu (⊥ c)", "relative_intensity": 14, "raman_active": false, "kinetic_energy": "O 64%, P 36%", "motion": "stretches P–O antisymmetrically"}, {"frequency_cm-1": 1046, "symmetry": "A1g", "relative_intensity": null, "raman_active": true, "kinetic_energy": "O 75%, P 25%", "motion": "stretches P–O"}, {"frequency_cm-1": 1047, "symmetry": "Eu (⊥ c)", "relative_intensity": 13, "raman_active": false, "kinetic_energy": "O 80%, P 19%", "motion": "stretches P–O"}, {"frequency_cm-1": 1054, "symmetry": "Eg", "relative_intensity": null, "raman_active": true, "kinetic_energy": "O 71%, P 29%", "motion": "stretches P–O antisymmetrically"}, {"frequency_cm-1": 1067, "symmetry": "A1u", "relative_intensity": null, "raman_active": false, "kinetic_energy": "O 97%", "motion": "stretches P–O symmetrically"}, {"frequency_cm-1": 1068, "symmetry": "Eg", "relative_intensity": null, "raman_active": true, "kinetic_energy": "O 92%", "motion": "stretches P–O"}, {"frequency_cm-1": 1068, "symmetry": "A2u (∥ c)", "relative_intensity": 56, "raman_active": false, "kinetic_energy": "O 63%, P 37%", "motion": "stretches P–O antisymmetrically"}, {"frequency_cm-1": 1068, "symmetry": "Eu (⊥ c)", "relative_intensity": 100, "raman_active": false, "kinetic_energy": "O 72%, P 28%", "motion": "stretches P–O antisymmetrically"}, {"frequency_cm-1": 1072, "symmetry": "Eg", "relative_intensity": null, "raman_active": true, "kinetic_energy": "O 64%, P 36%", "motion": "stretches P–O antisymmetrically"}, {"frequency_cm-1": 1083, "symmetry": "Eu (⊥ c)", "relative_intensity": 7, "raman_active": false, "kinetic_energy": "O 74%, P 26%", "motion": "stretches P–O antisymmetrically"}, {"frequency_cm-1": 1097, "symmetry": "A2g", "relative_intensity": null, "raman_active": false, "kinetic_energy": "O 65%, P 35%", "motion": "stretches P–O antisymmetrically"}, {"frequency_cm-1": 1100, "symmetry": "A1g", "relative_intensity": null, "raman_active": true, "kinetic_energy": "O 89%", "motion": "stretches P–O"}, {"frequency_cm-1": 1194, "symmetry": "A1u", "relative_intensity": null, "raman_active": false, "kinetic_energy": "O 68%, P 31%", "motion": "stretches P–O antisymmetrically"}, {"frequency_cm-1": 1203, "symmetry": "A2u (∥ c)", "relative_intensity": 3, "raman_active": false, "kinetic_energy": "O 68%, P 32%", "motion": "stretches P–O antisymmetrically"}, {"frequency_cm-1": 1215, "symmetry": "A2g", "relative_intensity": null, "raman_active": false, "kinetic_energy": "O 66%, P 34%", "motion": "stretches P–O antisymmetrically"}]}}, "ground_state": {"method": "r²SCAN", "program": "dft", "energy_above_hull_meV_per_atom": 6, "magnetic_order": "none"}, "notes_on_the_results": {"notes": ["No line or strength counts as a value, since the structure is unstable.", "The Born charges, as means over directions and each element's atoms, are 1.78 for Tl, 4.55 for Sn, 3.86 for P and −1.87 for O. A line's dipole needn't follow from the mean Born charges, since their principal values run from 1.45 to 2.45 for Tl and from −3.29 to −0.99 for O.", "An imaginary frequency means that in r²SCAN the crystal would distort along that vibration. Moving the atoms along the vibration at 74i cm⁻¹ would lower the space group to R-3.", "The remaining notes are on the crystal's structure and ground state.", "The crystal lies 6 meV per atom above another structure of this formula, one built by analogy with a form of RbSn₂P₃O₁₂, in space group R-3."]}, "run_times": {"this_property": ["r²SCAN DFPT Γ-point phonons, permittivity and Born charges with their ground state (36 atoms, 25 k-points, further k-points of its own for the field's response): 1.8 min on 16 vCPUs (Intel Xeon)."]}}